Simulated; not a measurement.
{"formula": "Sr3Ir2Ga3", "space_group": "Cmcm", "property": "optical response and colour of a metal", "method": {"name": "r²SCAN", "program": "dft", "known_error": "In our tests on 21 metals, its reflectance near 633 nm missed the measured one by 4 percentage points in the median, but by 19 to 28 in copper, TiN and AuAl₂, and in an earlier test by 38 in VN."}, "notes": ["The spectrum is that of independent particles, without local fields or spin–orbit coupling. The free electrons' damping isn't calculated, but taken as 0.1 eV. The transitions between bands are smeared by 0.1 eV, and their lifetimes, which would smooth peaks and dips, are left out.", "A reflectance is a flat surface's at normal incidence, and the colour is that of its mirror reflection in daylight. They and ε are means over polarisations. The film is free-standing and has that mean ε, and the sunlight is AM1.5G. The sphere is far smaller than the wavelength, and a value for a range is a mean over photon energy. The dip is the lowest clear local minimum from 390 to 750 nm, and its place is only rough.", "The lowest plasmon is taken as the first energy at which ε₁ rises through zero with an ε₂ under 2, or under 5 if that zero is sharp. The strongest peak of energy loss can lie far higher. Over 8 eV ε₁ often grazes zero, so the plasmon can be many eV wide, and another zero could have counted. Its energy hasn't been tested against measurement."], "caution": "The crystal's structure or ground state is in some doubt; see the notes after the results.", "values": {"unscreened_plasma_energy_of_free_electrons_eV": 2.7, "least_unscreened_plasma_energy_over_polarisations_eV": 1.49, "polarisation_of_plasmon_and_onset": "along a", "lowest_plasmon_eV": 12.08, "interband_onset_eV": null, "reflectance_percent": {"450 nm": 50, "550 nm": 51, "633 nm": 47, "650 nm": 47}, "permittivity_at_633_nm": {"ε1": -0.23, "ε2": 15}, "dip_in_reflectance": {"wavelength_nm": 650, "reflectance_percent": 47}, "interband_ε2": {"0.5 eV": 68, "0.75 eV": 49, "1 eV": 27, "1.25 eV": 18, "1.5 eV": 16, "2 eV": 15, "3 eV": 8.8, "5 eV": 4.2}, "plasmonic_quality_−ε1/ε2_at_633_nm": 0.02, "colour_CIELAB": {"L*": 76, "a*": -4, "b*": 0, "C*": 4}, "sunlight_absorbed_by_an_opaque_piece_percent": 44, "daylight_through_a_10_nm_film_percent": 31, "width_of_hyperbolic_range_eV": 0.0, "absorption_of_a_small_sphere_in_water_um2_per_um3": {"400 to 700 nm": 20, "700 to 1350 nm": 7.6}, "mean_interband_ε2_from_800_to_2500_nm": 33}, "structure": {"cell": {"a": 4.325, "b": 11.637, "c": 15.489}, "sites": [["Sr", "4c", 0, 0.1355, 0.25], ["Sr", "8f", 0, 0.4347, 0.1046], ["Ir", "8f", 0, 0.2763, 0.6079], ["Ga", "4c", 0, 0.8294, 0.25], ["Ga", "8f", 0, 0.167, 0.0377]], "relaxed_in": "r²SCAN", "starting_structure": "a calculated one from the Open Quantum Materials Database"}, "ground_state": {"method": "r²SCAN", "program": "dft", "energy_above_hull_meV_per_atom": 21, "magnetic_order": "none"}, "notes_on_the_results": {"notes": ["The free electrons' plasma energy is 2.70 eV (3.3 along a, 1.5 along b and 3.0 along c). The plasmon is given for light polarised along a, where the crystal conducts best. That polarisation's ε₁ first rises through zero at 5.46 eV, but with an ε₂ of 2.8 that is too damped to count as a plasmon. With such a loss a zero counts only if its width is under a fifth of its energy, and this one's width is 1.76 eV. The lowest zero that is sharp, or has little loss, is the plasmon at 12.08 eV.", "Up to 8 eV, the mean ε₂ of the transitions between bands has a local peak of 6.3 at 4.3 eV. For light polarised along a, the ε₂ of the transitions between bands is already over 1 at 0.3 eV, the lowest energy that is looked at, so no onset is given. A clear window, in which it stays under 1 just above the plasmon, is looked for only where the plasmon lies under 5 eV.", "At 633 nm, by axis, ε is −3.2 + 15i along a, 3.8 + 8.0i along b and −1.3 + 21i along c. Depending on the polarisation, it reflects 54% along a, 32% along b and 56% along c, a contrast of 23 points by the unrounded values.", "The absorption of a small sphere of it in water has no strong, clear peak between 0.5 and 5 eV, but rises to 96 μm² per μm³ by 5 eV. The sphere's plasmon needs ε₁ near −3.5 and a small ε₂.", "From 1.24 eV to 3.27 eV, ε₁ is negative for one polarisation and positive for another, and that is the widest of several such stretches. But to count as hyperbolic it has to be larger in size than ε₂ in both, and no such range is 0.05 eV wide. Within that stretch it comes nearest at 2.36 eV, where ε is −5.5 + 13i along a, 5.3 + 11i along b and −7.9 + 16i along c.", "The remaining notes are on the crystal's structure and ground state.", "The crystal lies 21 meV per atom above another structure of this formula, one from Alexandria in space group Pnma."]}, "run_times": {"this_property": ["r²SCAN single point with independent-particle optics (16 atoms, 160 k-points, 40-point k-mesh for the optics, 264 bands, k·p interpolation between the k-points): 62 s on 16 vCPUs (Intel Xeon)."]}}